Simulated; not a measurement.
{"formula": "AgCuCr2O4", "space_group": "P-6m2", "property": "electric field gradients and quadrupole couplings", "method": {"name": "r²SCAN+U (U = 1 eV on Cr)", "program": "dft", "known_error": "In our tests on 74 crystals, none a known magnet or with a U, 83 quadrupole couplings lay typically 10% from the measured ones, but small ones can be far off, and in four salts with nearly degenerate d orbitals Fe's Mössbauer splittings were mostly 1.6 to 3 times too large."}, "notes": ["The gradients are for atoms at rest. Vzz is the tensor's principal value of largest size. A coupling is the size of eQVzz/h, for the isotope's tabulated quadrupole moment Q (Stone, IAEA, INDC(NDS)-0833, 2021). A site's number counts its element's sites in the structure's order.", "The gradients are those of the magnetic state, whose order, uneven filling of the orbitals or slight distortion can give a site a gradient or an asymmetry that the structure's symmetry forbids. Where it makes a site's atoms differ, the largest is given. An NQR line leaves out the hyperfine field of that order, which would split it.", "The remaining notes are on the crystal's structure and ground state.", "In our tests on oxides, the gap in r²SCAN with a U missed measured ones by 0.5 eV on average, and was about as often too wide as too narrow.", "r²SCAN+U can choose the wrong magnetic order, or give one to a crystal that really has none."], "caution": "The crystal's structure or ground state is in some doubt; see the notes after the results.", "values": {"sites": {"Ag": {"Vzz_1e21_V_per_m2": -17.3, "asymmetry": 0.0}, "Cu": {"Vzz_1e21_V_per_m2": -8.02, "asymmetry": 0.0, "Vzz_axis": "along c (towards a neighbouring O)", "isotope": "63Cu", "quadrupole_coupling_size_MHz": 42.6, "highest_NQR_line_MHz": 21.3}, "Cr": {"Vzz_1e21_V_per_m2": 1.51, "asymmetry": 0.15, "isotope": "53Cr", "quadrupole_coupling_size_MHz": 5.46, "highest_NQR_line_MHz": 2.74}, "O1": {"Vzz_1e21_V_per_m2": 3.72, "asymmetry": 0.04, "isotope": "17O", "quadrupole_coupling_size_MHz": 2.3, "highest_NQR_line_MHz": 0.691}, "O2": {"Vzz_1e21_V_per_m2": 2.64, "asymmetry": 0.05, "isotope": "17O", "quadrupole_coupling_size_MHz": 1.64, "highest_NQR_line_MHz": 0.491}}}, "structure": {"cell": {"a": 2.978, "c": 11.902}, "sites": [["Ag", "1a", 0, 0, 0], ["Cu", "1d", "1/3", "2/3", 0.5], ["Cr", "2i", "2/3", "1/3", 0.2608], ["O", "2g", 0, 0, 0.1763], ["O", "2h", "1/3", "2/3", 0.3457]], "relaxed_in": "r²SCAN+U (U = 1 eV on Cr)", "starting_structure": "a calculated one from the Open Quantum Materials Database"}, "ground_state": {"method": "r²SCAN+U", "program": "dft", "energy_above_hull_meV_per_atom": 0, "magnetic_order": "antiferromagnetic"}, "notes_on_the_results": {"notes": ["By Löwdin's projections, Cu's d orbitals hold 9.65 electrons, and dxy + dx²−y² − (dxz + dyz)/2 − dz² is +0.30, with z along the axis of Vzz. These counts move charge from anions to cations, so they compare only between sites with like neighbours, and to about 0.03 electron. A positive imbalance makes Vzz more positive, but uneven p orbitals, which aren't counted, often outweigh it.", "The remaining notes are on the crystal's structure and ground state.", "In its magnetic order, a distortion strains the crystal by up to 0.3% and shifts atoms by up to 0.01 Å, which is averaged out in the structure that is given."]}, "run_times": {"this_property": ["r²SCAN+U single point with electric field gradients (32 atoms, 192 k-points, spin-polarised): 2.1 min on 16 vCPUs (AMD EPYC).", "r²SCAN+U single point (32 atoms, 192 k-points, spin-polarised): 2.5 min on 16 vCPUs (AMD EPYC).", "Together these used 74 vCPU-minutes."]}}